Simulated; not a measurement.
{"formula": "Sn2SeS3", "space_group": "Cm", "property": "Raman spectrum", "method": {"name": "harmonic modes at Γ, from force constants by displacements in r²SCAN+rVV10, and Born charges and Raman tensors by perturbation theory in r²SCAN, with Placzek's formula for a powder's areas at 532 nm and 300 K, off resonance", "program": "The DFT code, with our own scripts for the modes, their symmetries and their areas", "known_error": "In our tests on 40 insulators, half of 110 measured Raman lines were met within 1.4%, and nine in ten within 7%; the line of largest area was the one that is measured strongest in 8 of 10 crystals (whose spectra we took from memory), and no efficiency was set against a measured one."}, "notes": ["Strongest means of largest area. Widths aren't calculated, and a narrow line may stand taller.", "Only a few kinds of bond are examined in naming a mode's motion, so it may also stretch others.", "Stability away from Γ wasn't calculated.", "The values leave out spin–orbit coupling.", "The remaining notes are on the crystal's structure and ground state.", "The gap in r²SCAN+rVV10 is typically 20 to 30% too narrow, by our tests."], "caution": "Some of these results are doubtful; see the notes after them.", "values": {"lines_allowed_by_symmetry": 15, "strongest_line_cm-1": 310, "strongest_line_percent_of_area": 37, "strongest_line_efficiency_1e-9_per_cm_per_sr": 3400, "total_efficiency_1e-9_per_cm_per_sr": 9100, "lines": [{"frequency_cm-1": 71, "symmetry": "A′", "area_percent_of_strongest": "<1", "kinetic_energy_and_motion": "Sn 79%"}, {"frequency_cm-1": 90, "symmetry": "A″", "area_percent_of_strongest": "<1", "kinetic_energy_and_motion": "Sn 76%"}, {"frequency_cm-1": 148, "symmetry": "A″", "area_percent_of_strongest": 2, "kinetic_energy_and_motion": "Se 65%, Sn 27%; stretches Sn–Se"}, {"frequency_cm-1": 157, "symmetry": "A′", "area_percent_of_strongest": 3, "kinetic_energy_and_motion": "Se 65%, Sn 24%; stretches Sn–Se"}, {"frequency_cm-1": 158, "symmetry": "A′", "area_percent_of_strongest": 11, "kinetic_energy_and_motion": "Sn 58%, Se 26%, S 16%"}, {"frequency_cm-1": 197, "symmetry": "A″", "area_percent_of_strongest": "<1", "kinetic_energy_and_motion": "S 99%; stretches Sn–S"}, {"frequency_cm-1": 201, "symmetry": "A″", "area_percent_of_strongest": 1, "kinetic_energy_and_motion": "S 73%, Sn 27%; stretches Sn–S"}, {"frequency_cm-1": 201, "symmetry": "A′", "area_percent_of_strongest": 1, "kinetic_energy_and_motion": "S 79%, Sn 21%; stretches Sn–S"}, {"frequency_cm-1": 213, "symmetry": "A′", "area_percent_of_strongest": 62, "kinetic_energy_and_motion": "Se 43%, S 30%, Sn 27%; stretches Sn–Se"}, {"frequency_cm-1": 232, "symmetry": "A″", "area_percent_of_strongest": "<1", "kinetic_energy_and_motion": "S 86%; stretches Sn–S"}, {"frequency_cm-1": 259, "symmetry": "A′", "area_percent_of_strongest": 14, "kinetic_energy_and_motion": "S 70%, Sn 20%; stretches Sn–S"}, {"frequency_cm-1": 273, "symmetry": "A′", "area_percent_of_strongest": 52, "kinetic_energy_and_motion": "S 89%; stretches Sn–S"}, {"frequency_cm-1": 294, "symmetry": "A′", "area_percent_of_strongest": 11, "kinetic_energy_and_motion": "S 89%; stretches Sn–S"}, {"frequency_cm-1": 310, "symmetry": "A′", "area_percent_of_strongest": 100, "kinetic_energy_and_motion": "S 92%; stretches Sn–S"}, {"frequency_cm-1": 331, "symmetry": "A′", "area_percent_of_strongest": 13, "kinetic_energy_and_motion": "S 67%, Sn 32%; stretches Sn–S"}], "optical_modes_by_where_symmetry_allows_them": {"Raman and infrared": "10A′ + 5A″"}, "mean_electronic_permittivity": 7.27}, "structure": {"cell": {"a": 13.688, "b": 3.704, "c": 6.407, "beta": 117.83}, "sites": [["Sn", "2a", 0, 0, 0], ["Sn", "2a", 0.5004, 0, 0.4974], ["Se", "2a", 0.1332, 0, 0.7982], ["S", "2a", 0.3799, 0, 0.711], ["S", "2a", 0.6196, 0, 0.2848], ["S", "2a", 0.8798, 0, 0.2128]], "relaxed_in": "r²SCAN+rVV10", "starting_structure": "a calculated one from the Open Quantum Materials Database"}, "ground_state": {"method": "r²SCAN+rVV10", "program": "dft", "energy_above_hull_meV_per_atom": 7, "magnetic_order": "none"}, "notes_on_the_results": {"notes": ["In the vibration at 310 cm⁻¹, with the largest move of an atom taken as 0.1 Å, the first-order changes of length include −0.02 to +0.08 Å for Sn–S (2.57 to 2.59 Å long, and changing most at 2.58).", "For the three strongest lines, the sites with at least 15% of the kinetic energy are: S2 (50%) and S3 (37%) in the A′ line at 310 cm⁻¹; Se (43%), Sn2 (18%) and S3 (16%) in the A′ line at 213 cm⁻¹; S1 (45%) and S3 (33%) in the A′ line at 273 cm⁻¹. An element's sites are numbered in the structure's order.", "With a least direct gap of only 1.54 eV in r²SCAN+rVV10, the Raman strengths are rough, and in our test a gap of 1.2 eV gave ZnO the wrong strongest line. They grow fast as a gap narrows, so any error in the gap shows in them, and a laser of 2.33 eV that is near the real gap, or above it, gives other strengths, by resonance.", "Polar modes are given at their transverse frequencies, with only the Raman area that is scattered within about 15 cm⁻¹ of those. Their longitudinal and oblique waves scatter at other frequencies, up to 343 cm⁻¹, and are left out of the lines, the total and the shares.", "The remaining notes are on the crystal's structure and ground state.", "The crystal's relaxation moved far from the starting structure."]}, "run_times": {"this_property": ["r²SCAN+rVV10 finite-difference Γ-point phonons with their ground state (6 atoms, 120 k-points): 46 s on 16 vCPUs (AMD EPYC).", "r²SCAN DFPT permittivity and Born charges with their ground state (6 atoms, 120 k-points, 847-point k-mesh for the density and further k-points of its own for the field's response): 47 s on 16 vCPUs (AMD EPYC).", "r²SCAN DFPT Raman tensors and χ⁽²⁾ with their ground state (6 atoms, 144 k-points, 847-point k-mesh for the density and further k-points of its own for the field's response): 2.8 min on 16 vCPUs (AMD EPYC).", "Together these used 69 vCPU-minutes."]}}